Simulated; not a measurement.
{"fragment": "C2", "formula": "C2", "face": "RuAl(110)", "about": "Part of a network of reactions for the thermal atomic layer deposition of RuAl on itself. The slab was cut from the crystal at rev-vdW-DF2's lattice (a = 2.993 Å), and is 6.3 Å thick, with its lowest 50% of atoms held and Al and Ru outermost. In rev-vdW-DF2 its surface energy is 42% above that of the lowest face that was tried, (100), at chemical potentials midway between those of the film's equilibria with its two neighbouring solids. In rev-vdW-DF2's tests of this slab with Cl, CO and an adatom, a finer k-mesh than the energies' moved an energy of adsorption by up to 0.007 eV (0.4%), a wider cell (where the site was the same) by 0.01 eV (0.6%), and more held layers by 0.05 eV (2.7%), where the percentages are of those energies' mean size. The clean slab has no moment in rev-vdW-DF2, but r²SCAN+rVV10 has a magnetic state that is 1 meV an atom lower, which isn't used.", "method": "Plane-wave PAW DFT. rev-vdW-DF2 made the structures and vibrations, from starts that learned potentials proposed, and r²SCAN+rVV10, optB88-vdW and RPBE are single points on those structures. optB88-vdW is close kin to rev-vdW-DF2, so their agreement shows little, and RPBE has no dispersion, so it binds large fragments too weakly. A star marks what is adsorbed. Each fragment is alone in its cell on a clean face, where a film that grows is crowded and rough. Energies are electronic, with no zero-point energy unless they say so. The slab is Al32Ru32, with its lowest 32 atoms held, in a cell of 1.01 nm² by 20 Å, with a dipole correction. Its k-mesh is 2×2 shifted for structures and 3×3 for energies, which are extrapolated from a Gaussian smearing of 0.2 eV. Each energy had a search for lower electronic states. rev-vdW-DF2's also tested for a magnet, and the other methods have spin only where it found one. Free molecules and solids were relaxed in rev-vdW-DF2 too, in cells and meshes of their own, and each method has one cutoff for them and the slab. Atoms count as bonded within 1.22 times the sum of their covalent radii plus 0.1 Å, and hollows of different stacking aren't told apart. Wavenumbers are with the slab held still, so by the reduced mass the stretch of a bond to one of its atoms is too low, by up to about half where that atom is much the lighter.", "search": "The learned potential PET-MAD relaxed 40 starts, which were made by docking it at random sites. It then tried 16 changes to the lowest. Another learned potential relaxed 48 more starts. DFT relaxed 4 of the proposed structures.", "known_errors": ["Against 9 binding energies of H, O and small molecules on Ru, Rh and Ir, derived from measurements, the mean absolute error was 0.33 eV (29% of the mean size) in rev-vdW-DF2, 0.49 (43%) in r²SCAN+rVV10, 0.33 (29%) in optB88-vdW and 0.29 (25%) in RPBE. In rev-vdW-DF2, all of them were too strong. RPBE's error is mostly that of NH₃ and two alkanes, which it binds too weakly or not at all. In rev-vdW-DF2, 7 differences between them of over 0.2 eV (0.61 on average) were 25% off, and 100% had the right sign. So rev-vdW-DF2 missed our pass mark (0.2 eV and 25%, with differences under 50% off and 85% right in sign). Trends between faces are barely tested. No measured case had a halogen, a precursor or a large ligand, or was on Mo or a compound.", "No measured case had B, Si, P, a bare cluster or a C–C scission, and the error in an energy of formation grows with each atom.", "A random 75 early fragments were searched again, about three times as hard and from another seed. In rev-vdW-DF2 that found a state over 0.1 eV lower (3% of a mean formation energy) in 6 of them, by at most 0.8 eV. The larger ones among them had had about 50 to 65 starts on PET-MAD, where later ones have 112."], "formation_energy_eV": {"reaction": "2 CH4(g) → C2* + 4 H2(g)", "rev-vdW-DF2": 3.23, "r²SCAN+rVV10": 3.44, "optB88-vdW": 3.24, "RPBE": 3.91, "range": "0.68 eV, 20% of their mean size (0.21 eV without RPBE)", "signs": "agree"}, "formation_energy_per_atom_eV": {"rev-vdW-DF2": 1.61, "r²SCAN+rVV10": 1.72, "optB88-vdW": 1.62, "RPBE": 1.95}, "in_rev-vdW-DF2": {"bonded": "C to 1 Al and 2 Ru (×2)", "bonds_to_the_slab_Å": {"C1–Al(s)": [1.97], "C1–Ru(s)": [2.11, 2.11], "C2–Al(s)": [1.97], "C2–Ru(s)": [2.11, 2.11]}, "own_bonds_Å": {"C1–C2": 1.34}, "bader_charge_e": -1.67, "bader_charges_e": {"C1": -0.83, "C2": -0.83}, "work_function_eV": {"clean": 4.91, "with_it": 5.11}, "d_band_centre_of_the_bonded_atoms_when_clean_eV": -0.83, "largest_move_of_a_slab_atom_Å": 0.17, "wavenumbers_cm-1": "364 405 417 439 483 1447", "poses_and_their_eV_above_it_on_the_structures_mesh": [["C to 1 Al and 2 Ru (×2)", 0.0], ["C to 2 Al and 1 Ru (×2)", 0.01], ["C to 1 Al and 2 Ru; C to 2 Al and 2 Ru", 0.32]], "structure_Å": "C1 0.00 0.00 1.27; C2 -1.09 0.77 1.27; Al(s) 1.29 -0.92 0.10; Ru(s) 0.35 1.66 0.02; Ru(s) -1.45 -0.89 0.02; Al(s) -2.39 1.69 0.10"}, "run_times": ["a search for a fragment's poses with the learned potential PET-MAD (66 atoms): 132 s on 16 vCPUs (Intel Xeon).", "relaxations with a learned potential, and not DFT (66 atoms): 6 s on one shared H100.", "rev-vdW-DF2 relaxation of a slab, 5 runs (64 to 66 atoms): 22 to 49 s each on 16 vCPUs (AMD EPYC).", "rev-vdW-DF2 single point on a slab, with a search for lower electronic states, 4 runs (64 to 66 atoms): 14 to 199 s each on 16 vCPUs (AMD EPYC).", "r²SCAN+rVV10 single point on a slab, with a search for lower electronic states, 2 runs (64 to 66 atoms): 125 to 145 s each on 16 vCPUs (Intel Xeon).", "optB88-vdW single point on a slab, with a search for lower electronic states, 2 runs (64 to 66 atoms): 29 to 49 s each on 16 vCPUs (AMD EPYC, Intel Xeon).", "RPBE single point on a slab, with a search for lower electronic states, 2 runs (64 to 66 atoms): 20 to 48 s each on 16 vCPUs (AMD EPYC, Intel Xeon).", "rev-vdW-DF2 force constants of an adsorbate by finite differences in the DFT code (66 atoms): 192 s on 16 vCPUs (Intel Xeon)."]}